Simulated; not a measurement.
{"series": "on α-cristobalite SiO₂(101) with 4.9 single silanols per nm²: first Si(NMe₂)₃L binds at O–H and loses NMe₂ as HNMe₂; and in this step O₃ enters the grafted atom's bond to L", "what_changes": "the ligand L", "about": "These values are gathered from the members' own records, and the series may have further members that aren't given here. A pair of members is compared in the methods that have both. The methods disagree on it if two put it in opposite orders, each by more than any stated margin, and it's otherwise too close to tell if one is within that margin. Signs are counted likewise. A percentage is null where the mean size is within the margin. Agreement between methods doesn't show that they're right.", "quantities": [{"quantity": "the reaction energy, in eV", "methods_and_checks": [{"for": ["H"], "about": "Plane-wave PAW DFT on slabs in the DFT code, with no zero-point terms. A learned potential proposed the structures, r²SCAN+rVV10 converged them, and any other method is a single point on those. This sort of step hasn't been checked against measurements. Where 17 of our saddles' energies from the gas were set against experiments, mostly for small molecules on silicon and metals, r²SCAN+rVV10 was off by 0.38 eV on average (70% of their mean size), and too low in 16. On the same structures the error was 0.30 eV (55%) in rev-vdW-DF2, 0.28 eV (51%) in RPBE. RPBE has no dispersion term, so can put a state that dispersion binds, as it does a large adsorbed molecule, far too high. The methods' agreement is therefore also counted without it. A value “on a cluster” is a hybrid's on the slab, corrected to the named method on a cluster that is cut from it, and so isn't independent of that hybrid's."}, {"for": ["Me"], "about": "Plane-wave PAW DFT on slabs in the DFT code, with no zero-point terms. A learned potential proposed the structures, r²SCAN+rVV10 converged them, and any other method is a single point on those. This sort of step hasn't been checked against measurements. Where 17 of our saddles' energies from the gas were set against experiments, mostly for small molecules on silicon and metals, r²SCAN+rVV10 was off by 0.38 eV on average (70% of their mean size), and too low in 16. On the same structures the error was 0.30 eV (55%) in rev-vdW-DF2, 0.28 eV (51%) in RPBE. RPBE has no dispersion term, so can put a state that dispersion binds, as it does a large adsorbed molecule, far too high. The methods' agreement is therefore also counted without it."}], "members": [{"member": "H", "note": "Its own record lists a doubt.", "r²SCAN+rVV10": -3.89, "HSE06-D3(BJ)": -3.83, "rev-vdW-DF2": -3.43, "RPBE": -2.77, "ωB97M-V": -4.13}, {"member": "Me", "note": "Its own record lists a doubt.", "r²SCAN+rVV10": -3.12, "HSE06-D3(BJ)": -3.04, "rev-vdW-DF2": -2.8, "RPBE": -2.21, "ωB97M-V": -3.36}], "agreement": {"margin": 0.03, "all methods but RPBE": {"on_each_member's_sign": {"agree": 2, "disagree": 0}, "on_each_pair's_order": {"agree": 1, "disagree": 0}}, "all methods": {"on_each_member's_sign": {"agree": 2, "disagree": 0}, "on_each_pair's_order": {"agree": 1, "disagree": 0}}, "HSE06-D3(BJ) against r²SCAN+rVV10": {"on_each_member's_sign": {"agree": 2, "disagree": 0}, "on_each_pair's_order": {"agree": 1, "disagree": 0}, "mean_difference": 0.07, "mean_absolute_difference_as_percent_of_the_mean_size": 2.0, "mean_absolute_difference_in_changes_between_members_as_percent_of_their_mean_size": 2.6}, "rev-vdW-DF2 against r²SCAN+rVV10": {"on_each_member's_sign": {"agree": 2, "disagree": 0}, "on_each_pair's_order": {"agree": 1, "disagree": 0}, "mean_difference": 0.39, "mean_absolute_difference_as_percent_of_the_mean_size": 11.1, "mean_absolute_difference_in_changes_between_members_as_percent_of_their_mean_size": 18.2}, "ωB97M-V against r²SCAN+rVV10": {"on_each_member's_sign": {"agree": 2, "disagree": 0}, "on_each_pair's_order": {"agree": 1, "disagree": 0}, "mean_difference": -0.24, "mean_absolute_difference_as_percent_of_the_mean_size": 6.8, "mean_absolute_difference_in_changes_between_members_as_percent_of_their_mean_size": 0.0}, "RPBE against r²SCAN+rVV10": {"on_each_member's_sign": {"agree": 2, "disagree": 0}, "on_each_pair's_order": {"agree": 1, "disagree": 0}, "mean_difference": 1.02, "mean_absolute_difference_as_percent_of_the_mean_size": 29.0, "mean_absolute_difference_in_changes_between_members_as_percent_of_their_mean_size": 27.3}}}]}